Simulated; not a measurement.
{"formula": "C14H16N4O3", "space_group": "P-1", "property": "orbital make-up of the electronic states", "method": {"name": "r²SCAN+rVV10, with Löwdin's projections of the states", "program": "our DFT code", "known_error": "In our tests on 61 crystals, our DFT code and VASP agreed within 0.05 eV on a centre and 1 point on a share nine times in ten, but another choice of orbitals often changes a share by 10 to 60% of itself, and typically moves a centre by 0.1 eV, or by 0.3 for an early metal's d and 0.7 for a metal's p."}, "notes": ["Our DFT code projects the states on free atoms' orbitals, made orthogonal by Löwdin's method, and our own script averages over energy, so counts and shares are approximate.", "A shell's centre is the mean energy of the middle 80% of its filled states, over all its element's atoms, and its marks are the means around their 10% and 90% points. Its count includes its share of the bonds, so a formally empty shell has one too.", "What a shell has below the lowest energy that is counted, as in the 2s bands of N, O and F, is left out, so its count can be short.", "Energies are from the valence-band top, and states are counted down to −12 eV. A shell may have gaps between its marks, so its centre is a mean and needn't be a level. Weight in a distant band can pull a mark far out, and the centre too.", "The shares of the highest filled and the lowest empty state are means over any states that are degenerate with them. Those within 0.3 eV can differ, since a flatter band nearby can outweigh that state.", "The rest of the states lies in shells that aren't named, such as most elements' outer s, or in no orbital, as between the atoms.", "The remaining notes are on the crystal's structure and ground state.", "In a crystal of molecules, the gap in r²SCAN+rVV10 was typically 35 to 45% narrower than by G₀W₀ in our tests."], "values": {"filled_shells": {"C 2p": {"electrons_per_atom": 2.6, "centre_eV": -5.24, "lower_mark_eV": -9.2, "upper_mark_eV": -2.1}, "H 1s": {"electrons_per_atom": 0.7, "centre_eV": -5.33, "lower_mark_eV": -9.9, "upper_mark_eV": -2.4}, "O 2p": {"electrons_per_atom": 4.7, "centre_eV": -3.7, "lower_mark_eV": -8.2, "upper_mark_eV": -0.9}, "N 2p": {"electrons_per_atom": 3.3, "centre_eV": -4.31, "lower_mark_eV": -9.2, "upper_mark_eV": -0.4}}, "shares_within_0.3_eV_of_the_valence_band_top_percent": {"N 2p": 60, "C 2p": 24, "H 1s": 11, "O 2p": 4, "the rest": 1}, "shares_within_0.3_eV_of_the_conduction_band_bottom_percent": {"C 2p": 66, "N 2p": 21, "O 2p": 8, "H 1s": 1, "the rest": 4}, "shares_of_the_highest_filled_state_percent": {"N 2p": 67, "C 2p": 19, "H 1s": 12, "O 2p": 1, "the rest": 1}, "shares_of_the_lowest_empty_state_percent": {"C 2p": 67, "N 2p": 19, "O 2p": 9, "H 1s": 1, "the rest": 4}}, "structure": {"cell": {"a": 6.795, "b": 9.956, "c": 10.382, "alpha": 104.43, "beta": 113.84, "gamma": 88.8}, "sites": [["C", "2i", 0.0024, 0.1569, 0.1861], ["C", "2i", 0.1151, 0.7292, 0.2132], ["C", "2i", 0.1602, 0.629, 0.303], ["C", "2i", 0.1597, 0.4904, 0.2394], ["C", "2i", 0.2103, 0.6758, 0.4566], ["C", "2i", 0.2116, 0.2458, 0.2373], ["C", "2i", 0.2461, 0.427, 0.4599], ["C", "2i", 0.2511, 0.5681, 0.5313], ["C", "2i", 0.3052, 0.5954, 0.6816], ["C", "2i", 0.3304, 0.3655, 0.6708], ["C", "2i", 0.358, 0.1184, 0.6726], ["C", "2i", 0.4089, 0.1519, 0.9211], ["C", "2i", 0.4286, 0.2965, 0.8999], ["C", "2i", 0.4649, 0.0568, 0.8025], ["H", "2i", 0.0337, 0.8486, 0.7219], ["H", "2i", 0.0188, 0.0512, 0.1315], ["H", "2i", 0.129, 0.8017, 0.8919], ["H", "2i", 0.1221, 0.454, 0.1238], ["H", "2i", 0.1671, 0.8627, 0.3922], ["H", "2i", 0.2456, 0.2509, 0.1446], ["H", "2i", 0.1893, 0.0765, 0.6074], ["H", "2i", 0.2432, 0.1248, 0.9029], ["H", "2i", 0.3464, 0.2052, 0.3136], ["H", "2i", 0.3157, 0.7025, 0.7435], ["H", "2i", 0.3237, 0.3685, 0.9322], ["H", "2i", 0.3602, 0.9365, 0.1639], ["H", "2i", 0.4058, 0.6542, 0.041], ["H", "2i", 0.4052, 0.9483, 0.7743], ["H", "2i", 0.4404, 0.1027, 0.5997], ["H", "2i", 0.4841, 0.8541, 0.9695], ["O", "2i", 0.0684, 0.6964, 0.0821], ["O", "2i", 0.1285, 0.8615, 0.2858], ["O", "2i", 0.2186, 0.8023, 0.5214], ["N", "2i", 0.2031, 0.3914, 0.3127], ["N", "2i", 0.2833, 0.3262, 0.5267], ["N", "2i", 0.346, 0.4993, 0.7527], ["N", "2i", 0.3675, 0.2671, 0.7419]], "relaxed_in": "r²SCAN+rVV10", "starting_structure": "a measured one from the Crystallography Open Database"}, "ground_state": {"method": "r²SCAN+rVV10", "program": "our DFT code", "energy_above_hull_meV_per_atom": 162, "magnetic_order": "none"}, "notes_on_the_results": {"notes": ["The remaining notes are on the crystal's structure and ground state.", "Its volume ends 8% smaller than in the measured structure from which it began. The calculation leaves out thermal and zero-point expansion."]}, "run_times": {"this_property": ["Our DFT code, r²SCAN+rVV10 single point with density of states (74 atoms, 36 k-points, 324-point k-mesh for the density of states): 5.1 min on 16 vCPUs (Intel Xeon)."]}}